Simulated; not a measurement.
{"formula": "MoCoGa", "space_group": "I4mm", "property": "altermagnetism and spin splitting", "method": {"name": "r²SCAN", "program": "dft", "known_error": "Its classing of a given order agreed with a second analysis for all 137 antiferromagnets in our tests, so it is as sure as the calculated order and structure."}, "notes": ["The remaining notes are on the crystal's structure and ground state.", "r²SCAN puts the magnetic metals Cr, Fe and Co too low in energy beside many of their compounds, so one that has been made can seem unstable, most of all where that element is among its competing phases.", "r²SCAN can give a metal moments that are too large, or that the real one lacks, and can choose the wrong order."], "values": {"is_altermagnet": false, "largest_spin_moment_within_a_sphere_μB": 1.05}, "structure": {"cell": {"a": 2.813, "c": 9.968}, "sites": [["Mo", "2a", 0, 0, 0], ["Co", "2a", 0, 0, 0.3374], ["Ga", "2a", 0, 0, 0.691]], "relaxed_in": "r²SCAN", "starting_structure": "a calculated one from the Alexandria database"}, "ground_state": {"method": "r²SCAN", "program": "dft", "energy_above_hull_meV_per_atom": 103, "magnetic_order": "antiferromagnetic"}, "notes_on_the_results": {"notes": ["In the calculated order, spins are parallel out to 3.98 Å, and opposed in all of the Co–Co pairs at 5.37 Å and in none at 5.63 Å. The real crystal's pattern can be another.", "It isn't an altermagnet, since a translation takes one spin's atoms to the other's, which makes the two spins' bands the same at every k-point. None of the orders that were searched is one."]}}